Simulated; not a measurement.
{"formula": "KTl2TiCl6", "space_group": "P-1", "property": "magnetic ground state among collinear orders", "method": {"name": "r²SCAN+U+rVV10 (U = 1.4 eV on Ti)", "program": "dft", "known_error": "On oxides and halides with a U in our tests, it told rightly whether a magnet has a net moment or is an antiferromagnet in 158 of 184, missed measured ordered moments by 0.3 μB on average, and gave an order to 10 of 11 that really have none. Its competing phases and elements may have used any of our builds. Put on one zero, their energies agreed within 0.13 meV per atom in nine of ten, but about one magnetic run in fifty ended in another state."}, "notes": ["The moments are spins alone, and a site's is that within a sphere whose radius is about 0.4 of its atom's shortest bond.", "The values with spin–orbit coupling rest on a further run, with no atom moved and the spins started along c. All the others leave it out.", "In our tests on five chlorides and bromides, the gap in r²SCAN with a U was up to 1.5 eV too narrow.", "A U can give moments to a compound with one d electron that really has none, as it does the metal SrVO₃, and VO₂, whose ions really pair.", "With a U, an order of the d orbitals can distort a crystal far more than it really does."], "caution": "Some of these results are doubtful; see the notes after them.", "values": {"magnetic_order": "ferromagnetic", "kind_of_order_is_decided_in_this_method": false, "net_moment_μB_per_formula_unit": 1.0, "magnetisation_T": 0.041, "site_moments_μB": {"Ti": 0.83}, "with_spin_orbit": {"sizes_of_spin_moments_μB": {"Ti": 0.83}, "net_spin_moment_μB_per_formula_unit": 1.0}, "without_it_on_the_same_k_points": {"sizes_of_spin_moments_μB": {"Ti": 0.83}, "net_spin_moment_μB_per_formula_unit": 1.0}, "list_of_orders": [{"order": "spins opposed in all of the Ti–Ti pairs at 6.97 Å and half at 7.13 Å", "energy_meV_per_magnetic_atom": -0.2}, {"order": "spins opposed in all of the Ti–Ti pairs at 6.97 Å and all at 7.13 Å", "energy_meV_per_magnetic_atom": -0.1}, {"order": "spins opposed in none of the Ti–Ti pairs at 6.97 Å and half at 7.13 Å", "energy_meV_per_magnetic_atom": -0.1}, {"order": "spins opposed in all of the Ti–Ti pairs at 6.97 Å and none at 7.13 Å", "energy_meV_per_magnetic_atom": -0.1}, {"order": "parallel spins", "energy_meV_per_magnetic_atom": 0}]}, "structure": {"cell": {"a": 6.966, "b": 7.132, "c": 7.137, "alpha": 66.32, "beta": 66.06, "gamma": 66.57}, "sites": [["K", "1a", 0, 0, 0], ["Tl", "2i", 0.2546, 0.269, 0.2526], ["Ti", "1h", 0.5, 0.5, 0.5], ["Cl", "2i", 0.1851, 0.6866, 0.361], ["Cl", "2i", 0.294, 0.6366, 0.8128], ["Cl", "2i", 0.3704, 0.1872, 0.6893]], "relaxed_in": "r²SCAN+U+rVV10 (U = 1.4 eV on Ti)", "starting_structure": "a calculated one from the Alexandria database"}, "ground_state": {"method": "r²SCAN+U+rVV10", "program": "dft", "energy_above_hull_meV_per_atom": 15}, "notes_on_the_results": {"notes": ["By their coarse meshes of k-points, the list's energies can be several meV off.", "The lowest orders that were compared lie within 1 meV per magnetic atom of each other, so in this method the crystal would order only below about 10 K, if at all, unless other pairs of spins couple more strongly.", "The crystal's relaxation began in space group R3 with 10 atoms in the primitive cell, and didn't keep that symmetry.", "The magnetic order is undecided, since the lowest states are too close to rank with confidence. One of them has opposed spins and no net moment, and the values are for another.", "No state is clearly lower than this one, of those found from 12 collinear starts. The list's distances and energies, per Ti, are from rougher runs with fewer k-points, on the structure relaxed from parallel spins. With the full k-points, and relaxed only where that promised a gain, the best other state lies 0.2 meV per Ti lower. That is so slight that parallel spins are shown by convention. The gap depends on the order: in r²SCAN+U+rVV10 and on the same k-points, another state, with opposed spins and no net moment, has a gap that is 0.18 eV wider. The list leaves out further states, from −0.1 up.", "The electrons with a U may settle in several states, and this is the lowest that a search found in this cell. The orbitals with a U have less symmetry than the starting structure, and the atoms were free to follow. A run that starts from free atoms' orbitals, with high parallel spins, ends instead in a metal. Before DFT's relaxation, which may have begun from a structure that a learned potential had relaxed, that lies 43 meV per atom above the lowest state that a search of the orbitals finds."]}}